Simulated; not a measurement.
{"formula": "NaTiVCl6", "space_group": "C2/c", "property": "electric field gradients and quadrupole couplings", "method": {"name": "r²SCAN+U (U = 1.4 eV on Ti and 1 eV on V)", "program": "dft", "known_error": "In our tests on 74 crystals, none a known magnet or with a U, 83 quadrupole couplings lay typically 10% from the measured ones, but small ones can be far off, and in four salts with nearly degenerate d orbitals Fe's Mössbauer splittings were mostly 1.6 to 3 times too large."}, "notes": ["The gradients are for atoms at rest. Vzz is the tensor's principal value of largest size. A coupling is the size of eQVzz/h, for the isotope's tabulated quadrupole moment Q (Stone, IAEA, INDC(NDS)-0833, 2021). A site's number counts its element's sites in the structure's order.", "The gradients are those of the magnetic state, whose order, uneven filling of the orbitals or slight distortion can give a site a gradient or an asymmetry that the structure's symmetry forbids. Where it makes a site's atoms differ, the largest is given. An NQR line leaves out the hyperfine field of that order, which would split it.", "The remaining notes are on the crystal's structure and ground state.", "In our tests on five chlorides and bromides, the gap in r²SCAN with a U was up to 1.5 eV too narrow.", "r²SCAN+U can choose the wrong magnetic order, or give one to a crystal that really has none.", "With a U, an order of the d orbitals can distort a crystal far more than it really does."], "caution": "The crystal's structure or ground state is in some doubt; see the notes after the results.", "structure": {"cell": {"a": 6.367, "b": 10.877, "c": 12.307, "beta": 90.1}, "sites": [["Na", "4a", 0, 0, 0], ["Ti", "4e", 0, 0.334, 0.25], ["V", "4e", 0, 0.6665, 0.25], ["Cl", "8f", 0.1422, 0.4972, 0.3651], ["Cl", "8f", 0.1747, 0.1811, 0.3627], ["Cl", "8f", 0.1816, 0.1758, 0.863]], "relaxed_in": "r²SCAN+U (U = 1.4 eV on Ti and 1 eV on V)", "starting_structure": "a calculated one from the Alexandria database"}, "values": {"sites": {"Na": {"Vzz_1e21_V_per_m2": -0.26, "asymmetry": 0.4, "isotope": "23Na", "quadrupole_coupling_size_MHz": 0.645, "highest_NQR_line_MHz": 0.331}, "Ti": {"Vzz_1e21_V_per_m2": 8.81, "asymmetry": 0.09, "isotope": "49Ti", "quadrupole_coupling_size_MHz": 52.6, "highest_NQR_line_MHz": 11.3}, "V": {"Vzz_1e21_V_per_m2": -0.28, "asymmetry": 0.79, "isotope": "51V", "quadrupole_coupling_size_MHz": 0.353, "highest_NQR_line_MHz": 0.071}, "Cl1": {"Vzz_1e21_V_per_m2": -8.6, "asymmetry": 0.3, "Vzz_axis": "at 88° to its shortest bond (to Ti)", "isotope": "35Cl", "quadrupole_coupling_size_MHz": 17.0, "highest_NQR_line_MHz": 8.62}, "Cl2": {"Vzz_1e21_V_per_m2": -7.43, "asymmetry": 0.49, "Vzz_axis": "at 85° to its shortest bond (to Ti)", "isotope": "35Cl", "quadrupole_coupling_size_MHz": 14.7, "highest_NQR_line_MHz": 7.63}, "Cl3": {"Vzz_1e21_V_per_m2": -8.17, "asymmetry": 0.35, "Vzz_axis": "at 88° to its shortest bond (to Ti)", "isotope": "35Cl", "quadrupole_coupling_size_MHz": 16.1, "highest_NQR_line_MHz": 8.23}}}, "ground_state": {"method": "r²SCAN+U", "program": "dft", "energy_above_hull_meV_per_atom": 0, "magnetic_order": "ferromagnetic", "kind_of_order_is_decided_in_this_method": false}, "notes_on_the_results": {"notes": ["By Löwdin's projections, Cl1's p orbital along the axis of Vzz holds 1.94 electrons, and the two across it 1.80 each on average; Cl2's p orbital along the axis of Vzz holds 1.92 electrons, and the two across it 1.81 each on average; Cl3's p orbital along the axis of Vzz holds 1.94 electrons, and the two across it 1.81 each on average. These counts move charge from anions to cations, so they compare only between sites with like neighbours, and to about 0.03 electron. In our tests an imbalance of under 0.2 electron followed the gradient poorly.", "The remaining notes are on the crystal's structure and ground state.", "The crystal's relaxation began in space group P-31c with 18 atoms in the primitive cell, and didn't keep that symmetry.", "The magnetic order is undecided, since the lowest states are too close to rank with confidence.", "The gap depends on the order: in r²SCAN+U and on the same k-points, another state, with opposed spins and no net moment, has a gap that is 0.06 eV wider.", "The electrons with a U may settle in several states, and this is the lowest that a search found in this cell."]}, "run_times": {"this_property": ["r²SCAN+U single point with electric field gradients (18 atoms, 128 k-points, spin-polarised): 65 s on 16 vCPUs (Intel Xeon).", "r²SCAN+U single point (18 atoms, 128 k-points, spin-polarised): 20 s on 16 vCPUs (AMD EPYC).", "Together these used 23 vCPU-minutes."]}}